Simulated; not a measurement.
{"formula": "Ba3TiTa4O15", "space_group": "P4/mbm", "property": "band gap", "method": {"name": "HSE06, without phonons or spin–orbit coupling, but for the values that name the coupling", "program": "dft", "known_error": "In our tests on 25 oxides of early transition metals to which it gave 2 to 4 eV, HSE06 missed the measured gap, mostly an edge of absorption, by 0.4 eV on average, and was usually too wide."}, "notes": ["HSE06's band edges were sought on its k-mesh, at points where the ground state's bands lie at or near their edges, and where its own levels pointed to a narrower gap. So a place that symmetry doesn't fix is usually taken from those bands, and is only rough.", "The change that spin–orbit coupling makes to the gap is from HSE06 made self-consistent with it.", "Coordinates of k are in the reciprocal axes of the conventional cell."], "structure": {"cell": {"a": 12.592, "c": 3.952}, "sites": [["Ba", "2a", 0, 0, 0], ["Ba", "4g", 0.1638, 0.6638, 0], ["Ti", "2c", 0, 0.5, 0.5], ["Ta", "8j", 0.0742, 0.2166, 0.5], ["O", "2d", 0, 0.5, 0], ["O", "4h", 0.2813, 0.7813, 0.5], ["O", "8i", 0.0793, 0.2063, 0], ["O", "8j", 0.0056, 0.6554, 0.5], ["O", "8j", 0.0669, 0.8584, 0.5]], "relaxed_in": "r²SCAN", "starting_structure": "a calculated one from the Materials Project"}, "values": {"band_gap_eV": 3.57, "gap_type": "indirect", "valence_top_at": "Z", "conduction_bottom_at": "near k = (0.28, 0.22, 0)", "least_direct_gap_eV": 3.79, "least_direct_gap_at": "near k = (0.23, 0.22, 0)", "band_gap_with_spin_orbit_eV": 3.56, "least_direct_gap_with_spin_orbit_eV": 3.78}, "ground_state": {"method": "r²SCAN", "program": "dft", "energy_above_hull_meV_per_atom": 9, "band_gap_eV": 2.57, "band_gap_with_spin_orbit_eV": 2.55, "magnetic_order": "none"}, "run_times": {"this_property": ["HSE06 single point with band energies (46 atoms, 20 k-points, bands at 5 k-points): 88 s on 32 vCPUs (Intel Xeon).", "HSE06 single point with band energies (46 atoms, 6 k-points, bands at 3 k-points): 29 s on 16 vCPUs (Intel Xeon).", "HSE06+SOC single point with band energies (46 atoms, 6 k-points, bands at 3 k-points): 4.7 min on 32 vCPUs (Intel Xeon).", "Together these used 3.4 vCPU-hours."]}}